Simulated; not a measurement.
{"formula": "BaTa2O3(AsO4)2", "space_group": "R-3m", "property": "relaxed structure and formation energy", "method": {"name": "r²SCAN", "program": "dft", "known_error": "On oxides and halides in our tests, it missed measured formation enthalpies by 0.07 eV per atom and volumes by 1% on average. Its competing phases and elements may have used any of our builds. Put on one zero, their energies agreed within 0.13 meV per atom in nine of ten, but about one magnetic run in fifty ended in another state."}, "notes": ["The values with spin–orbit coupling rest on a further run, with no atom moved. All the others leave it out.", "The hull is built from a list of measured and predicted phases of these elements, in the same method. Most of those were relaxed by a learned potential and then loosely by DFT, which in a few left the potential's cell as it was.", "In our tests the cohesive energies of 22 transition metals missed by 0.4 eV per atom on average, and a compound carries its elements' errors in proportion.", "A label such as O1 counts that element's sites, in the structure's order.", "The formation energy is relative to bcc Ba, bcc Ta, black As (not its usual form) and O₂ molecules.", "In a wide-gap oxide of Ti, V, Nb, Ta, Mo or W, the gap in r²SCAN is typically 0 to 15% below the measured edge of absorption, by our tests."], "caution": "Some of these results are doubtful; see the notes after them.", "values": {"formation_energy_eV_per_atom": -2.44, "energy_above_hull_meV_per_atom": 13, "cohesive_energy_eV_per_atom": 5.87, "band_gap_eV": 3.32, "gap_is_direct": true, "least_direct_gap_eV": 3.32, "density_g_per_cm3": 5.51, "volume_Å3_per_atom": 15.54, "magnetic_order": "none", "formation_energy_with_spin_orbit_eV_per_atom": -2.437, "band_gap_with_spin_orbit_eV": 3.24, "least_direct_gap_with_spin_orbit_eV": 3.24, "dimensions_of_bonding": 3, "is_polar": false, "nearest_neighbours_Å": {"As–O": 1.65, "Ta–O": 1.89, "Ba–O": 2.9}, "neighbours": {"Ba": "12 O (6 at 2.90 and 6 at 3.16 Å)", "Ta": "6 O (3 at 1.89 and 3 at 2.05 Å) [TaO₆ octahedron, angles 82 to 92°]", "As": "4 O (1 at 1.65 and 3 at 1.69 Å) [AsO₄ tetrahedron]", "O1": "1 As at 1.65 Å and 3 Ba at 3.16 Å", "O2": "2 Ta at 1.89 Å (180° apart)", "O3": "1 As at 1.69 Å, 1 Ta at 2.05 Å (As–O–Ta 159°) and 1 Ba at 2.90 Å"}, "shortest_distances_of_other_pairs_Å": {"Ba–Ta": 3.78, "Ta–Ta": 3.78}, "lowest_mixture_of_other_formulas": [{"formula": "TaO(AsO4)", "space_group": "Cmc2_1", "share_of_atoms": 0.383, "formation_energy_eV_per_atom": -2.227, "structure_is_from": "our own calculations"}, {"formula": "Ba2As2O7", "space_group": "P-1", "share_of_atoms": 0.344, "formation_energy_eV_per_atom": -2.28, "structure_is_from": "the Materials Project"}, {"formula": "Ta9O21(AsO4)", "space_group": "I-4", "share_of_atoms": 0.273, "formation_energy_eV_per_atom": -2.934, "structure_is_by_analogy": true}], "energy_above_that_mixture_meV_per_atom": -1}, "structure": {"cell": {"a": 5.456, "c": 28.942}, "sites": [["Ba", "3a", 0, 0, 0], ["Ta", "6c", 0, 0, 0.1305], ["As", "6c", 0, 0, 0.398], ["O", "6c", 0, 0, 0.341], ["O", "9d", 0.5, 0, 0.5], ["O", "18h", 0.1648, 0.8352, 0.0845]], "relaxed_in": "r²SCAN", "before_relaxation": {"source": "a calculated one, made by putting other elements into a structure from the Materials Project or the Crystallography Open Database and relaxing it with the learned potential PET-OMat", "space_group": "R-3m", "cell": {"a": 5.534, "c": 29.271}, "sites": [["Ba", "3a", 0, 0, 0], ["Ta", "6c", 0, 0, 0.131], ["As", "6c", 0, 0, 0.3989], ["O", "6c", 0, 0, 0.3414], ["O", "9d", 0.5, 0, 0.5], ["O", "18h", 0.1636, 0.8364, 0.085]]}}, "notes_on_the_results": {"notes": ["A learned potential took the relaxation's first steps, and DFT finished it. Its relaxation looked for no distortion of lower symmetry, except any that an order of spins or orbitals brings. A separate calculation of its harmonic phonons, in the same method, gave an imaginary mode. That may mean that the crystal would distort at 0 K. These values are for the structure as given.", "Through its 12 O, Ba shares faces with 2 Ta, and edges with 6 Ba and 6 As. Through its 6 O, Ta shares a face with 1 Ba, and corners with 3 Ta (Ta–O–Ta 180°) and 3 As. Through its 4 O, As shares edges with 3 Ba, and corners with 3 Ta.", "The crystal lies 13 meV per atom above another structure of this formula, one from our own calculations in space group R-3c. That structure has a formation energy of −2.453 eV per atom and 14.6 Å³ per atom, and is listed with 32 atoms in its primitive cell. On its own mesh of k-points, that structure's gap is 3.9 eV in r²SCAN.", "The relaxed crystal is itself among the listed phases, one built by analogy with a form of BaTa₂V₂O₁₁.", "No moments survive from a start with parallel spins.", "The band gap is direct, at Γ."]}, "run_times": {"relaxation_and_ground_state": ["r²SCAN single point, 3 runs (16 atoms): from 6 s (32 k-points) to 15 s (196 k-points) on 4 vCPUs (AMD EPYC), summing to 32 s.", "r²SCAN relaxation (16 atoms, 49 k-points, 4 steps): 14 s on 4 vCPUs (AMD EPYC).", "r²SCAN single point with band energies, 2 runs (16 atoms, 49 k-points): 7 s (bands at 3 k-points) and 14 s (bands at 35 k-points) on 4 vCPUs (AMD EPYC).", "r²SCAN+SOC single point with band energies (16 atoms, 32 k-points, bands at 8 k-points): 14 s on 16 vCPUs (AMD EPYC).", "Together these used 8.2 vCPU-minutes."]}}